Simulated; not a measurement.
{"formula": "C19H15FeNO3", "space_group": "P-1", "property": "orbital make-up of the electronic states", "method": {"name": "r²SCAN+rVV10, with Löwdin's projections of the states", "program": "our DFT code", "known_error": "In our tests on 61 crystals, our DFT code and VASP agreed within 0.05 eV on a centre and 1 point on a share nine times in ten, but another choice of orbitals often changes a share by 10 to 60% of itself, and typically moves a centre by 0.1 eV, or by 0.3 for an early metal's d and 0.7 for a metal's p."}, "notes": ["Our DFT code projects the states on free atoms' orbitals, made orthogonal by Löwdin's method, and our own script averages over energy, so counts and shares are approximate.", "A shell's centre is the mean energy of the middle 80% of its filled states, over all its element's atoms, and its marks are the means around their 10% and 90% points. Its count includes its share of the bonds, so a formally empty shell has one too.", "What a shell has below the lowest energy that is counted, as in the 2s bands of N, O and F, is left out, so its count can be short.", "Energies are from the valence-band top, and states are counted down to −12 eV. A shell may have gaps between its marks, so its centre is a mean and needn't be a level. Weight in a distant band can pull a mark far out, and the centre too.", "The shares of the highest filled and the lowest empty state are means over any states that are degenerate with them. Those within 0.3 eV can differ, since a flatter band nearby can outweigh that state.", "The rest of the states lies in shells that aren't named, such as most elements' outer s, or in no orbital, as between the atoms. Most metals' empty p shells aren't projected on, so their neighbours' counts and shares take in part of that weight."], "caution": "The crystal's structure or ground state is in some doubt; see the notes after the results.", "values": {"filled_shells": {"N 2p": {"electrons_per_atom": 1.8, "centre_eV": -8.92, "lower_mark_eV": -9.6, "upper_mark_eV": -7.6}, "H 1s": {"electrons_per_atom": 0.7, "centre_eV": -6.71, "lower_mark_eV": -9.6, "upper_mark_eV": -4.4}, "Fe 3d": {"electrons_per_atom": 6.7, "centre_eV": -0.58, "lower_mark_eV": -3.5, "upper_mark_eV": 0.0}, "C 2p": {"electrons_per_atom": 2.8, "centre_eV": -5.28, "lower_mark_eV": -9.3, "upper_mark_eV": -1.8}, "O 2p": {"electrons_per_atom": 4.4, "centre_eV": -4.27, "lower_mark_eV": -9.0, "upper_mark_eV": -1.5}}, "shares_within_0.3_eV_of_the_valence_band_top_percent": {"Fe 3d": 80, "C 2p": 17, "O 2p": 1, "the rest": 1}, "shares_within_0.3_eV_of_the_conduction_band_bottom_percent": {"O 2p": 40, "C 2p": 32, "N 2p": 25, "Fe 3d": 1, "the rest": 3}, "shares_of_the_highest_filled_state_percent": {"Fe 3d": 82, "C 2p": 17, "the rest": 1}, "shares_of_the_lowest_empty_state_percent": {"O 2p": 40, "C 2p": 31, "N 2p": 24, "Fe 3d": 1, "H 1s": 1, "the rest": 3}}, "structure": {"cell": {"a": 5.777, "b": 10.577, "c": 12.338, "alpha": 77.98, "beta": 81.91, "gamma": 83.93}, "sites": [["N", "2i", 0.0619, 0.1259, 0.0469], ["H", "2i", 0.0342, 0.2922, 0.8151], ["H", "2i", 0.045, 0.7666, 0.5397], ["H", "2i", 0.0625, 0.4305, 0.6025], ["H", "2i", 0.0993, 0.551, 0.9091], ["H", "2i", 0.1448, 0.6856, 0.6987], ["H", "2i", 0.2142, 0.937, 0.7617], ["H", "2i", 0.3247, 0.0414, 0.5738], ["H", "2i", 0.3165, 0.828, 0.4182], ["H", "2i", 0.3582, 0.4334, 0.0083], ["H", "2i", 0.3751, 0.4702, 0.4366], ["H", "2i", 0.3288, 0.4498, 0.7483], ["H", "2i", 0.4143, 0.698, 0.0972], ["H", "2i", 0.3956, 0.1261, 0.7481], ["H", "2i", 0.4004, 0.7093, 0.8308], ["H", "2i", 0.4917, 0.02, 0.0798], ["Fe", "2i", 0.236, 0.4702, 0.2301], ["C", "2i", 0.0183, 0.3276, 0.2469], ["C", "2i", 0.0266, 0.9383, 0.3397], ["C", "2i", 0.0368, 0.9806, 0.7582], ["C", "2i", 0.0418, 0.3971, 0.1347], ["C", "2i", 0.0956, 0.5852, 0.3399], ["C", "2i", 0.1094, 0.6578, 0.2281], ["C", "2i", 0.1248, 0.1825, 0.4731], ["C", "2i", 0.1315, 0.0448, 0.1498], ["C", "2i", 0.1539, 0.0942, 0.5667], ["C", "2i", 0.2493, 0.2754, 0.2731], ["C", "2i", 0.2614, 0.8882, 0.3423], ["C", "2i", 0.284, 0.3891, 0.091], ["C", "2i", 0.3167, 0.208, 0.3818], ["C", "2i", 0.3276, 0.5343, 0.3613], ["C", "2i", 0.349, 0.6518, 0.1807], ["C", "2i", 0.3635, 0.9959, 0.1518], ["C", "2i", 0.4127, 0.3146, 0.1758], ["C", "2i", 0.4257, 0.916, 0.2494], ["C", "2i", 0.4843, 0.5755, 0.2629], ["O", "2i", 0.1475, 0.8409, 0.9575], ["O", "2i", 0.2155, 0.1562, 0.9688], ["O", "2i", 0.4755, 0.8256, 0.606]], "relaxed_in": "r²SCAN+rVV10", "starting_structure": "a measured one from the Crystallography Open Database"}, "ground_state": {"method": "r²SCAN+rVV10", "program": "our DFT code", "energy_above_hull_meV_per_atom": 317, "magnetic_order": "none"}, "notes_on_the_results": {"notes": ["The remaining notes are on the crystal's structure and ground state.", "Its volume ends 6% smaller than in the measured structure from which it began. The calculation leaves out thermal and zero-point expansion.", "In our tests on crystals of molecules, so narrow a gap in r²SCAN+rVV10 was typically 40 to 50% narrower than HSE06's."]}, "run_times": {"this_property": ["Our DFT code, r²SCAN+rVV10 single point with density of states (78 atoms, 45 k-points, 300-point k-mesh for the density of states): 3.2 min on 16 vCPUs (AMD EPYC)."]}}